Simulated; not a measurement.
{"material": "amorphous SiO₂/largely crystalline HfO₂ with an oxide layer of 75% In and 25% Ti", "family": "dipole layers between amorphous silica and largely crystalline hafnia", "design": {"dopant": "In", "codopant": "Ti", "share": 25}, "added_cations_1e14_per_cm2": {"In": 5.44, "Ti": 1.81}, "method": "Learned potentials made this structure. NEP89 quenched the two films, and PET-MAD relaxed them, and then, with every mass set to 25 u, melted the middle of the stack at 5000 K, held it at 3200 K for 4.5 ps, cooled it to 1400 K in 9 ps and then to 100 K, and relaxed it. r²SCAN at 500 eV (PAW, Γ point, dipole correction) then relaxed it for up to 12 steps, towards 0.12 eV/Å. Atoms tagged 0 stayed where the potentials put them, and those tagged 2 moved as one body. The undoped stacks' and crystalline oxides' values were calculated beforehand in the DFT code, with the same PAW files. A threshold shift is the vacuum step of a blank, which is the same stack with a layer of HfO₂, less this stack's.", "check_against_measurements": "This method missed its check: for six elements, differences between mean shifts were 0.32 V off, where 0.25 was allowed and predicting no change gives 0.44. That supports a large change's direction, and not its size. The other quantities are unchecked. No measured shift was compared for In. Measured with Ti alone, in other stacks: about +0.25 V for 1 nm of its oxide (Maeng et al., Applied Physics Letters 96, 082905, 2010).", "limits": "There is no silicon channel, gate metal or fixed charge, and the layer was put at the interface by hand. The potentials have no explicit long-range electrostatics. PET-MAD's energies favour large dipoles more than r²SCAN's do, so it probably exaggerates differences between layers. The slab's free faces can set its gap. The melt's height is fixed by an assumed volume for each oxide, which the added thickness mostly repeats.", "note": "This is one small glass. Its step scatters from glass to glass by 0.6 to 1.2 V, depending on the layer, so only the mean of many is a prediction. A state's shares are as the DFT code divides it among the atoms, and another division would give other shares.", "zero_of_the_shifts": "The blank only adds HfO₂ to HfO₂, which should shift nothing, yet its vacuum step lies 0.26 ± 0.05 V from that of the stack with no layer, for an unknown cause. So the zero of these shifts is unsure by about that much, and those from the blank were mostly more negative than the measured ones. This layer's mean shift is negative from the blank and positive from the stack with no layer, so the calculation doesn't show which way it moves a threshold.", "threshold_shift_of_all_cells_V": {"mean": -0.043, "standard_error": 0.065, "cells": 127, "mean_from_the_stack_with_no_layer": 0.22}, "r2SCAN": {"vacuum_step_hafnia_less_silica_eV": 0.111, "slab_gap_eV": 2.47, "highest_filled_state_shares": {"O": 0.96, "Si": 0.0, "Hf": 0.04, "In": 0.0, "Ti": 0.0}, "lowest_empty_state_shares": {"O": 0.53, "Si": 0.06, "Hf": 0.02, "In": 0.31, "Ti": 0.08}, "threshold_shift_V": -1.387, "largest_force_left_eV_per_angstrom": 0.064, "dopants": {"In": {"effective_coordination_number": 4.65, "oxygen_bond_angstrom": 2.104, "share_of_its_oxygens_on_Si": 0.45, "share_of_its_oxygens_on_Hf": 0.5}, "Ti": {"effective_coordination_number": 4.8, "oxygen_bond_angstrom": 1.911, "share_of_its_oxygens_on_Si": 0.09, "share_of_its_oxygens_on_Hf": 0.73}}, "Si_O_Si_bridges": 42, "oxygens_on_one_Si": 12, "O_O_bonds": 0}, "structure_from_the_learned_potentials": {"cell_angstrom": [10.5, 10.5, 29.0], "elements": "O O O O O O Si O Si Si Si O O O O O Si Si Si O O O O O O Si Si Si O O O Si O O O O Si O O O O Si O O O O Si Si O O Si Si O O Si O O O O O Si Si Si Si O O O Si O O O Si O O Hf O O Hf Hf Hf O O O Hf O O O O Hf O O O Hf O O Hf O O O O Hf O Hf O O Hf O O O O O O Hf Hf Hf O Hf Hf O O O Hf Hf O Hf O O O Hf O Hf O O O O O O O O Hf Hf O O Hf In O In O In O In O Ti O Ti O O In O O In O O O O", "tags": "010001100100101110101101100111011110100001101111011100001100000110101010222211121121122122122121222111221222211122111111122211121211212121222211111111111111111111111", "positions_angstrom": [[2.609, 7.785, 8.245], [7.624, 4.384, 11.925], [5.663, 5.964, 8.462], [4.306, 8.141, 6.297], [8.296, 1.01, 6.134], [6.453, 7.944, 11.227], [1.379, 0.925, 13.008], [8.242, 5.737, 7.457], [5.286, 4.387, 8.396], [7.496, 3.523, 10.515], [10.488, 8.053, 6.411], [6.395, 3.799, 7.387], [3.841, 8.209, 10.573], [2.153, 3.563, 5.677], [3.381, 5.751, 10.005], [0.927, 9.789, 9.687], [1.067, 3.853, 12.104], [8.825, 5.439, 5.971], [0.207, 8.318, 9.596], [3.838, 4.085, 7.734], [4.611, 0.906, 10.242], [0.358, 4.769, 13.229], [0.274, 1.742, 5.967], [7.082, 2.736, 14.173], [6.968, 10.194, 10.069], [6.728, 1.001, 6.464], [0.624, 3.317, 6.211], [4.969, 8.251, 11.735], [7.828, 6.542, 9.77], [0.681, 2.298, 12.484], [6.477, 1.127, 8.092], [5.704, 0.255, 9.216], [8.892, 3.536, 9.598], [9.459, 0.623, 10.761], [4.754, 1.625, 12.847], [6.797, 8.0, 7.481], [0.064, 3.464, 9.33], [1.538, 8.068, 5.893], [9.853, 0.628, 8.161], [2.889, 5.972, 6.222], [6.051, 10.086, 6.04], [4.11, 0.59, 11.761], [0.796, 2.037, 9.664], [4.785, 4.361, 5.317], [2.704, 3.933, 12.343], [0.664, 4.327, 10.59], [2.799, 7.244, 9.766], [0.054, 0.625, 9.585], [9.567, 6.902, 5.673], [5.981, 3.874, 9.855], [7.905, 0.528, 11.093], [8.057, 7.584, 11.028], [9.976, 4.324, 5.641], [4.895, 9.647, 8.362], [7.15, 6.618, 8.274], [6.222, 2.207, 5.48], [2.328, 1.297, 14.326], [1.272, 7.347, 10.355], [7.487, 4.775, 5.208], [0.604, 3.731, 7.765], [3.409, 4.463, 6.2], [5.507, 8.925, 7.043], [6.265, 3.812, 5.766], [6.923, 4.183, 13.402], [4.871, 9.753, 12.319], [0.049, 7.833, 8.063], [7.286, 2.018, 11.081], [2.859, 7.511, 6.662], [9.257, 8.481, 10.308], [9.984, 9.557, 6.062], [5.724, 9.731, 15.127], [9.77, 0.587, 6.554], [8.857, 3.642, 21.778], [1.864, 8.892, 21.785], [7.107, 10.306, 22.263], [3.607, 1.246, 23.792], [0.241, 4.822, 20.076], [4.467, 1.006, 18.474], [1.883, 3.657, 19.612], [5.359, 2.393, 23.366], [6.507, 7.577, 16.068], [3.196, 0.44, 17.063], [3.613, 8.938, 23.743], [9.41, 1.167, 16.315], [2.823, 8.91, 15.044], [1.86, 6.171, 21.975], [7.11, 6.497, 23.787], [3.361, 0.089, 19.791], [7.109, 5.056, 22.262], [1.86, 3.643, 21.781], [8.852, 10.442, 17.914], [5.362, 3.64, 21.779], [3.608, 10.305, 22.267], [3.822, 6.242, 16.044], [8.859, 8.89, 21.781], [3.663, 4.534, 16.854], [0.111, 6.497, 23.79], [5.358, 0.919, 21.978], [7.11, 1.248, 23.788], [5.304, 4.369, 13.137], [8.383, 6.866, 16.809], [5.916, 2.138, 19.469], [8.858, 2.394, 23.363], [3.61, 3.688, 23.737], [8.896, 2.726, 19.182], [1.861, 7.642, 23.367], [1.86, 0.92, 21.977], [0.109, 1.248, 23.79], [3.611, 6.495, 23.788], [3.578, 4.867, 20.164], [8.903, 8.387, 15.641], [6.111, 0.091, 17.694], [0.109, 10.307, 22.266], [3.61, 5.056, 22.262], [8.86, 8.916, 19.559], [7.657, 2.15, 16.942], [5.303, 4.043, 19.645], [8.862, 4.634, 19.378], [1.232, 1.939, 19.011], [2.497, 0.499, 11.876], [2.349, 3.958, 15.334], [5.36, 7.643, 23.363], [1.859, 2.393, 23.365], [0.108, 8.938, 23.741], [6.841, 3.802, 16.241], [0.653, 0.196, 16.675], [7.052, 5.002, 20.122], [8.859, 0.917, 21.975], [1.536, 10.429, 18.783], [5.358, 8.891, 21.779], [0.462, 4.519, 15.177], [5.593, 4.644, 17.711], [5.36, 6.168, 21.973], [7.599, 8.278, 18.054], [7.107, 8.939, 23.738], [4.892, 3.195, 15.767], [7.109, 3.69, 23.74], [3.706, 2.958, 18.504], [0.106, 3.69, 23.737], [0.109, 5.058, 22.263], [8.86, 7.643, 23.366], [8.86, 6.17, 21.976], [1.729, 8.578, 18.105], [7.626, 1.265, 18.884], [4.631, 7.833, 15.074], [8.631, 7.45, 12.529], [6.425, 0.767, 13.934], [1.907, 4.906, 17.925], [1.011, 6.767, 17.902], [8.156, 0.177, 15.16], [4.156, 5.349, 11.8], [7.775, 10.384, 12.57], [7.08, 9.393, 16.478], [7.421, 10.197, 20.141], [2.196, 10.4, 15.651], [4.56, 7.175, 12.899], [8.201, 4.891, 17.431], [9.13, 9.096, 13.707], [0.378, 10.308, 13.598], [0.02, 9.966, 20.021], [3.73, 3.012, 14.033], [10.375, 6.119, 16.199], [7.392, 5.083, 14.692], [9.527, 6.943, 18.734], [9.996, 2.917, 15.62]]}, "structure_after_r2SCAN": {"cell_angstrom": [10.5, 10.5, 29.0], "elements": "O O O O O O Si O Si Si Si O O O O O Si Si Si O O O O O O Si Si Si O O O Si O O O O Si O O O O Si O O O O Si Si O O Si Si O O Si O O O O O Si Si Si Si O O O Si O O O Si O O Hf O O Hf Hf Hf O O O Hf O O O O Hf O O O Hf O O Hf O O O O Hf O Hf O O Hf O O O O O O Hf Hf Hf O Hf Hf O O O Hf Hf O Hf O O O Hf O Hf O O O O O O O O Hf Hf O O Hf In O In O In O In O Ti O Ti O O In O O In O O O O", "tags": "010001100100101110101101100111011110100001101111011100001100000110101010222211121121122122122121222111221222211122111111122211121211212121222211111111111111111111111", "positions_angstrom": [[2.609, 7.785, 8.245], [7.679, 4.396, 11.83], [5.663, 5.964, 8.462], [4.306, 8.141, 6.297], [8.296, 1.01, 6.134], [6.446, 7.934, 11.202], [1.359, 0.949, 12.925], [8.242, 5.737, 7.457], [5.286, 4.387, 8.396], [7.499, 3.507, 10.458], [10.488, 8.053, 6.411], [6.395, 3.799, 7.387], [3.842, 8.168, 10.52], [2.153, 3.563, 5.677], [3.337, 5.716, 9.945], [0.932, 9.79, 9.676], [1.04, 3.874, 12.085], [8.825, 5.439, 5.971], [0.203, 8.326, 9.596], [3.838, 4.085, 7.734], [4.608, 0.925, 10.189], [0.377, 4.781, 13.236], [0.274, 1.742, 5.967], [7.128, 2.763, 14.04], [6.98, 10.17, 10.018], [6.728, 1.001, 6.464], [0.624, 3.317, 6.211], [4.954, 8.229, 11.692], [7.836, 6.545, 9.754], [0.642, 2.313, 12.418], [6.477, 1.127, 8.092], [5.707, 0.252, 9.204], [8.874, 3.5, 9.514], [9.464, 0.636, 10.735], [4.768, 1.608, 12.76], [6.797, 8.0, 7.481], [0.05, 3.461, 9.32], [1.538, 8.068, 5.893], [9.853, 0.628, 8.161], [2.889, 5.972, 6.222], [6.051, 10.086, 6.04], [4.093, 0.583, 11.696], [0.811, 2.045, 9.638], [4.785, 4.361, 5.317], [2.685, 3.916, 12.228], [0.593, 4.347, 10.576], [2.776, 7.218, 9.749], [0.07, 0.633, 9.577], [9.567, 6.902, 5.673], [5.971, 3.866, 9.836], [7.906, 0.52, 11.042], [8.051, 7.587, 11.012], [9.976, 4.324, 5.641], [4.895, 9.647, 8.362], [7.15, 6.618, 8.274], [6.222, 2.207, 5.48], [2.314, 1.313, 14.232], [1.258, 7.347, 10.352], [7.487, 4.775, 5.208], [0.604, 3.731, 7.765], [3.409, 4.463, 6.2], [5.507, 8.925, 7.043], [6.265, 3.812, 5.766], [6.946, 4.21, 13.29], [4.826, 9.736, 12.235], [0.049, 7.833, 8.063], [7.277, 2.006, 11.018], [2.859, 7.511, 6.662], [9.246, 8.493, 10.287], [9.984, 9.557, 6.062], [5.741, 9.726, 14.984], [9.77, 0.587, 6.554], [8.806, 3.722, 21.515], [1.814, 8.973, 21.522], [7.057, 10.387, 22.001], [3.557, 1.327, 23.529], [0.243, 4.912, 19.782], [4.456, 1.04, 18.302], [1.851, 3.635, 19.362], [5.308, 2.474, 23.103], [6.485, 7.567, 15.91], [3.19, 0.39, 16.922], [3.562, 9.018, 23.48], [9.451, 1.152, 16.188], [2.802, 8.916, 14.852], [1.81, 6.252, 21.713], [7.06, 6.578, 23.525], [3.395, 0.106, 19.634], [7.058, 5.137, 21.999], [1.809, 3.724, 21.518], [8.771, 10.412, 17.707], [5.312, 3.72, 21.516], [3.558, 10.386, 22.004], [3.761, 6.316, 15.992], [8.808, 8.971, 21.519], [3.658, 4.557, 16.684], [0.06, 6.578, 23.527], [5.307, 1.0, 21.715], [7.059, 1.328, 23.525], [5.333, 4.351, 12.997], [8.328, 6.857, 16.686], [5.918, 2.222, 19.223], [8.808, 2.475, 23.1], [3.56, 3.769, 23.474], [8.954, 2.687, 18.967], [1.811, 7.722, 23.105], [1.809, 1.001, 21.714], [0.058, 1.329, 23.527], [3.561, 6.576, 23.525], [3.509, 4.935, 19.87], [8.868, 8.422, 15.579], [6.082, 0.149, 17.49], [0.059, 10.388, 22.003], [3.559, 5.137, 21.999], [8.792, 8.934, 19.368], [7.681, 2.154, 16.754], [5.267, 4.113, 19.427], [8.834, 4.576, 19.228], [1.261, 1.889, 18.817], [2.48, 0.538, 11.786], [2.424, 4.028, 15.12], [5.31, 7.724, 23.101], [1.809, 2.474, 23.103], [0.058, 9.019, 23.478], [6.849, 3.802, 16.093], [0.65, 0.092, 16.568], [7.013, 5.048, 19.881], [8.809, 0.998, 21.712], [1.561, 10.351, 18.652], [5.307, 8.972, 21.516], [0.521, 4.557, 15.198], [5.591, 4.689, 17.5], [5.31, 6.249, 21.71], [7.472, 8.281, 17.91], [7.056, 9.02, 23.475], [4.898, 3.174, 15.628], [7.059, 3.771, 23.477], [3.676, 2.986, 18.309], [0.056, 3.77, 23.474], [0.059, 5.138, 22.0], [8.81, 7.724, 23.104], [8.81, 6.25, 21.713], [1.742, 8.481, 18.061], [7.599, 1.291, 18.684], [4.608, 7.858, 14.996], [8.631, 7.444, 12.498], [6.45, 0.802, 13.871], [1.763, 4.79, 17.585], [0.934, 6.694, 17.898], [8.2, 0.21, 15.005], [4.127, 5.344, 11.742], [7.744, 10.352, 12.49], [7.08, 9.394, 16.362], [7.339, 10.233, 19.909], [2.18, 10.384, 15.518], [4.529, 7.152, 12.838], [8.203, 4.862, 17.286], [9.13, 9.108, 13.65], [0.374, 10.314, 13.49], [-0.058, 10.012, 19.782], [3.739, 2.986, 13.904], [10.321, 6.175, 16.108], [7.39, 5.119, 14.572], [9.435, 7.007, 18.589], [10.112, 2.907, 15.57]]}, "run_times": ["melt and quench of 2 cells with the learned potential PET-MAD, 64 runs (165 atoms): 2,012 to 5,506 s each on 4 vCPUs (AMD EPYC, Intel Xeon).", "r²SCAN relaxation, 127 runs (165 atoms): 102 to 1,129 s each on 16 vCPUs (AMD EPYC, Intel Xeon).", "HSE06 single point, 4 runs (165 atoms): 474 to 1,427 s each on 16 vCPUs (AMD EPYC, Intel Xeon)."]}